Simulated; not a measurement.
{"formula": "Lu3Y5O12", "space_group": "P1", "property": "Pockels effect", "method": {"name": "r²SCAN perturbation theory for χ⁽²⁾, the Raman tensors, the Born charges and the vibrations at Γ, in a clamped cell at 0 K and at low optical frequency", "program": "The DFT code, with our own scripts for combining those by Veithen, Gonze and Ghosez's formula", "known_error": "In our tests on ten bulk crystals with gaps over 1.5 eV in r²SCAN, a main entry was typically 16% from the measured one and 0.6 to 1.3 times it, but three or four times off against films of AlN and GaN, and other entries were rougher."}, "notes": ["r is in Voigt's notation, with x along a and y in the plane of a and b. Symmetry gives the entries that aren't listed, and all change sign in the inverted crystal.", "Each largest value is over all polarisations of the light and directions of the field. The field's sense, which isn't given, is the one that makes r positive, and its parts' signs follow that.", "A field E changes the refractive index n by −n³rE/2.", "The electrons' and the ions' parts are given for the six largest entries only.", "The remaining notes are on the crystal's structure and ground state.", "The gap in r²SCAN is typically 20 to 30% too narrow, by our tests."], "structure": {"cell": {"a": 9.106, "b": 9.097, "c": 9.114, "alpha": 109.45, "beta": 109.54, "gamma": 109.42}, "sites": [["Lu", "1a", 0, 0, 0], ["Lu", "1a", 0.0335, 0.8156, 0.2806], ["Lu", "1a", 0.2481, 0.7827, 0.9656], ["Lu", "1a", 0.314, 0.2822, 0.5297], ["Lu", "1a", 0.533, 0.7504, 0.7176], ["Lu", "1a", 0.8152, 0.2813, 0.0314], ["Y", "1a", 0.0323, 0.315, 0.782], ["Y", "1a", 0.0653, 0.564, 0.4988], ["Y", "1a", 0.2815, 0.5325, 0.2494], ["Y", "1a", 0.2835, 0.0317, 0.7475], ["Y", "1a", 0.5009, 0.5013, 0.9977], ["Y", "1a", 0.5302, 0.2482, 0.2148], ["Y", "1a", 0.5627, 0.0638, 0.4984], ["Y", "1a", 0.7519, 0.7831, 0.4685], ["Y", "1a", 0.7823, 0.5343, 0.7528], ["Y", "1a", 0.7819, 0.0306, 0.2456], ["O", "1a", 0.0103, 0.5241, 0.7083], ["O", "1a", 0.0131, 0.7931, 0.5188], ["O", "1a", 0.026, 0.7645, 0.0243], ["O", "1a", 0.0384, 0.5629, 0.2333], ["O", "1a", 0.0533, 0.2588, 0.0108], ["O", "1a", 0.0565, 0.0769, 0.2795], ["O", "1a", 0.2403, 0.2614, 0.7339], ["O", "1a", 0.2458, 0.0407, 0.9849], ["O", "1a", 0.2727, 0.4885, 0.4783], ["O", "1a", 0.2932, 0.5785, 0.0209], ["O", "1a", 0.3095, 0.0199, 0.5048], ["O", "1a", 0.3288, 0.8035, 0.7645], ["O", "1a", 0.5073, 0.9856, 0.2133], ["O", "1a", 0.5105, 0.8033, 0.4935], ["O", "1a", 0.5218, 0.5017, 0.2592], ["O", "1a", 0.5402, 0.3045, 0.4786], ["O", "1a", 0.5511, 0.5452, 0.7886], ["O", "1a", 0.5562, 0.2713, 0.9763], ["O", "1a", 0.7394, 0.0008, 0.9742], ["O", "1a", 0.7563, 0.7614, 0.2058], ["O", "1a", 0.7706, 0.2926, 0.7839], ["O", "1a", 0.7958, 0.7757, 0.7222], ["O", "1a", 0.8136, 0.3018, 0.2888], ["O", "1a", 0.8238, 0.0638, 0.518]], "relaxed_in": "r²SCAN", "starting_structure": "a guess, made by putting other elements into another crystal's structure, and relaxing or resizing it with learned potentials"}, "values": {"largest_r_pm_per_V": 0.21, "largest_n3r_pm_per_V": 1.58, "largest_n3r_over_the_permittivity_along_the_field_pm_per_V": 0.12, "of_the_largest_r": {"light_polarised": "at θ = 35° from z and φ = −138° from x", "field": "at θ = 51° from z and φ = −91° from x", "electrons_part_pm_per_V": 0.04, "ions_part_pm_per_V": 0.18, "clamped_permittivity_along_the_field": 12.8, "vibrations_that_give_most": [{"frequency_cm-1": 370, "part_pm_per_V": 0.11, "kinetic_energy": "90% on O"}]}, "r_pm_per_V": {"r32": 0.16, "r11": -0.12, "r43": 0.08, "r13": -0.08, "r31": 0.07, "r62": 0.06, "r53": 0.05, "r33": -0.05, "r21": 0.05, "r12": 0.04, "r42": -0.04, "r41": 0.03, "r61": 0.03, "r51": 0.02, "r23": 0.02, "r52": -0.01, "r63": -0.01, "r22": -0.01}, "electrons_parts_pm_per_V": {"r32": 0.03, "r11": -0.05, "r43": 0.03, "r13": 0.0, "r31": 0.01, "r62": 0.03}, "ions_parts_pm_per_V": {"r32": 0.13, "r11": -0.07, "r43": 0.05, "r13": -0.07, "r31": 0.06, "r62": 0.03}, "refractive_indices_for_light_polarised": {"at θ = 27° from z and φ = 162° from x": 1.946, "at θ = 63° from z and φ = −25° from x": 1.948, "at θ = 87° from z and φ = 67° from x": 1.949}}, "ground_state": {"method": "r²SCAN", "program": "dft", "energy_above_hull_meV_per_atom": 2, "magnetic_order": "none"}, "notes_on_the_results": {"notes": ["The electrons' response keeps r²SCAN's own gap, which is about 4.4 eV on its k-mesh, though a mesh can miss the band edges. The cell is clamped, as above its acoustic resonances, so the part that a piezoelectric strain adds is left out.", "The product n³r is largest for about the same light and field as r.", "The ratio of n³r to the clamped permittivity along the field is largest for about the same light and field as r."]}, "run_times": {"this_property": ["r²SCAN DFPT Raman tensors and χ⁽²⁾ with their ground state (40 atoms, 2×2×2 k-mesh, 3×3×3 k-mesh for the density and further k-points of its own for the field's response): 7.1 min on 16 vCPUs (Intel Xeon).", "r²SCAN DFPT Γ-point phonons, permittivity and Born charges with their ground state (40 atoms, 3×3×3 k-mesh, further k-points of its own for the field's response): 16 min on 16 vCPUs (Intel Xeon).", "Together these used 6.1 vCPU-hours."]}}